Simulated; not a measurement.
{"formula": "Ti4PdPt", "space_group": "P4/mmm", "property": "orbital make-up of the electronic states", "method": {"name": "r²SCAN, with Löwdin's projections of the states", "program": "our DFT code", "known_error": "In our tests on 61 crystals, our DFT code and VASP agreed within 0.05 eV on a centre and 1 point on a share nine times in ten, but another choice of orbitals often changes a share by 10 to 60% of itself, and typically moves a centre by 0.1 eV, or by 0.3 for an early metal's d and 0.7 for a metal's p."}, "notes": ["Our DFT code projects the states on free atoms' orbitals, made orthogonal by Löwdin's method, and our own script averages over energy, so counts and shares are approximate.", "A shell's centre is the mean energy of the middle 80% of its filled states, over all its element's atoms, and its marks are the means around their 10% and 90% points. Its count includes its share of the bonds, so a formally empty shell has one too.", "Energies are from the Fermi level, and states are counted down to −12 eV, or −17 for Ti 3d. A shell may have gaps between its marks, so its centre is a mean and needn't be a level. Weight in a distant band can pull a mark far out, and the centre too.", "Densities of states are of both spins, and are converged to about 5%, except beside narrow peaks and in dips. Those at the Fermi level are averaged over about 0.1 eV, so beside a steep edge they take in its tail.", "The rest of the states lies in shells that aren't named, such as most elements' outer s, or in no orbital, as between the atoms. Most metals' empty p shells aren't projected on, so their neighbours' counts and shares take in part of that weight.", "These states are calculated without spin–orbit coupling, which would split Pt 5d."], "structure": {"cell": {"a": 3.123, "c": 9.778}, "sites": [["Ti", "2g", 0, 0, 0.3372], ["Ti", "2h", 0.5, 0.5, 0.1657], ["Pd", "1a", 0, 0, 0], ["Pt", "1d", 0.5, 0.5, 0.5]], "relaxed_in": "r²SCAN", "starting_structure": "a calculated one from the Alexandria database"}, "values": {"filled_shells": {"Ti 3d": {"electrons_per_atom": 2.9, "centre_eV": -1.67, "lower_mark_eV": -4.6, "upper_mark_eV": -0.4}, "Pd 4d": {"electrons_per_atom": 9.2, "centre_eV": -4.08, "lower_mark_eV": -5.0, "upper_mark_eV": -2.6}, "Pt 5d": {"electrons_per_atom": 8.9, "centre_eV": -4.35, "lower_mark_eV": -5.4, "upper_mark_eV": -2.4}}, "states_at_the_fermi_level_per_eV_per_atom": 0.53, "mean_states_per_eV_per_atom_in_ranges_from_the_fermi_level": {"−1.5 to 0 eV": 1.07, "−0.3 to 0 eV": 0.57, "0 to 0.3 eV": 0.58, "0 to 1.5 eV": 1.35}, "shares_at_the_fermi_level_percent": {"Ti 3d": 68, "Pt 5d": 7, "Pd 4d": 6, "the rest": 19}, "states_at_the_fermi_level_per_eV_per_atom_of_its_element": {"Ti 3d": 0.54, "Pd 4d": 0.2, "Pt 5d": 0.23}}, "ground_state": {"method": "r²SCAN", "program": "our DFT code", "energy_above_hull_meV_per_atom": 45, "magnetic_order": "none"}, "notes_on_the_results": {"notes": ["Within 1.5 eV of the Fermi level the density of states, per eV and atom and averaged over about 0.1 eV, is highest (2.48) at −1.00 eV. It stays above half of that from −1.18 to −0.83 eV. Within 1.5 eV of the Fermi level it is lowest (0.53) at the Fermi level."]}, "run_times": {"this_property": ["Our DFT code, r²SCAN single point with density of states (6 atoms, 484 k-points, 3,087-point k-mesh for the density of states): 30 s on 4 vCPUs (AMD EPYC)."]}}